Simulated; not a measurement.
{"material": "KTa₀.₅Nb₀.₅O₃/KTaO₃ on KTaO₃(001)", "family": "junctions of perovskite oxides", "design": {"substrate": "KTaO3", "face": "001", "first": "KTa0.5Nb0.5O3", "second": "KTaO3"}, "junction": "KTa₀.₅Nb₀.₅O₃/KTaO₃ on KTaO₃(001)", "structure": "perovskite", "substrate": "KTaO₃", "face": "(001)", "method": {"program": "dft", "version": "0.2.0 for most permittivities and relaxations of superlattices", "settings": "PAW at 520 eV. Each layer is relaxed in r²SCAN as a strained bulk crystal. Its band edges are those of a dielectric-dependent hybrid, which is PBE0 with its share of exact exchange set once to the inverse of the layer's electronic permittivity in r²SCAN. r²SCAN adds the shifts from a finer k-mesh and from spin–orbit coupling. The potentials at the atoms of an r²SCAN superlattice line up the two layers, whose middles are held while the interfaces relax, and the barriers are the mean of its two interfaces'."}, "check_against_measurements": {"summary": "The barrier for holes was compared with five measured junctions (Schafranek et al., 2011; Treske et al., 2015; Baniecki et al., 2017; Kim et al., 2019; Hoffmann et al., 2026), which are too few for a verdict. Two of the five are photoemission values that their authors think 0.3 and 0.4 eV too small, and two more junctions were left out since laboratories disagree. Its mean error was 0.58 eV in a value, more than the measured values' mean size of 0.34 eV, and 0.43 eV in a change between two junctions, which beats predicting no change (0.73 eV) only through one of the five. Two barriers calculated as 1.1 eV were measured as 0.16 and 0.30 eV, and one calculated as −0.54 eV as 0.15 eV. HSE06, which hadn't been chosen beforehand, did better on the same five, with 0.37 eV in a value and 0.16 eV in a change. The barrier for electrons did worse than predicting no change, with a mean error of 1.2 eV on six junctions, whose values were derived from valence offsets and gaps, or from tunnelling fits that their authors call underestimates (Kim et al., 2017 and 2019; Cho et al., 2021). Alloys and the gaps are unchecked.", "properties": {"barrier for holes": {"bar": "missed, with too few cases, an error in a change of 0.43 eV, against a bar of 0.35 and 0.73 for predicting no change, and an error in a value of 0.58 eV, against a bar of 0.17", "least_change_taken_as_resolved": "0.75 eV"}}, "failed": {"barrier for electrons": "an error in a change of 0.83 eV, against a bar of 0.13 and 0.27 for predicting no change"}}, "warnings": "An alloy is one small ordered cell, the interfaces are undoped, and the atoms don't vibrate. Whether a layer could be grown, or would relax its strain, separate or take another structure, is untested. Each bulk layer keeps a centre of inversion, so a ferroelectric is calculated unpolarised. The superlattice's free planes can polarise. In five junctions with a titanate, barring their moves in the plane changed the r²SCAN line-up by up to 0.05 eV. Relaxed in the DFT code's r²SCAN, eleven alloys' lattice constants lay from 0.1% below to 0.8% above the interpolated ones, so an alloy's strains can be out by that much. Two B cations in equal amounts are in rock-salt order, whose gap may be far from a random alloy's. The layers share an AO plane at one interface and a BO₂ plane at the other, and the barriers are the mean of the two. Those planes leave no charge even where the cations' valences differ, so any electron gas is left out.", "definitions": "The barrier for electrons is the second layer's conduction edge less the first's, and that for holes is the first's valence edge less the second's. Of the four methods, the last is the result, and the only one that the check against measurements speaks of. The substrate only sets the lattice in the plane. Strain is positive under tension, against a lattice that in an alloy is interpolated linearly between calculated ones.", "barriers_from_the_first_layer_into_the_second_eV": {"r²SCAN": {"electrons": 0.364, "holes": 0.017}, "HSE06": {"electrons": 0.402, "holes": 0.015}, "dielectric-dependent hybrid": {"electrons": 0.436, "holes": 0.103}, "that hybrid with spin–orbit coupling": {"electrons": 0.37, "holes": 0.106}}, "calculated_alignment": "straddling (type I)", "layers": [{"material": "KTa₀.₅Nb₀.₅O₃", "is_an_ordered_model_of_an_alloy": true, "strains_along_the_cell_vectors_in_the_plane_percent": [-0.07, -0.07], "principal_strains_in_the_plane_percent": [-0.07, -0.07], "strain_along_the_growth_percent": 0.03, "mean_bonds_A": {"Ta–O": 1.994, "Nb–O": 1.997}, "mean_B_O_B_angles_degrees": {"in the plane": 180.0, "across the plane": 180.0}, "electronic_permittivity_r2scan": 5.3, "share_of_exact_exchange": 0.189, "orbitals_of_the_edges_r2scan": {"valence": {"O 2p": 1.0}, "conduction": {"Ta 5d": 0.425, "Nb 4d": 0.57}}, "gap_eV": {"r²SCAN": 2.245, "HSE06": 3.162, "dielectric-dependent hybrid": 3.383, "that hybrid with spin–orbit coupling": 3.299}, "structure_before_relaxing_A": {"symbols": ["O", "O", "O", "O", "O", "O", "O", "O", "O", "O", "O", "O", "Ta", "Nb", "Nb", "Ta", "K", "K", "K", "K"], "cell": [[5.643, 0.0, 0.0], [0.0, 5.643, 0.0], [0.0, 0.0, 7.989396]], "positions": [[1.269675, 1.551825, -0.199737], [4.091175, 1.269675, 0.199737], [1.551825, 4.373325, -0.199737], [4.373325, 4.091175, 0.199737], [0.282148, 0.0, 1.997349], [2.539352, 2.8215, 1.997349], [1.269675, 1.551825, 4.194435], [4.091175, 1.269675, 3.794962], [1.551825, 4.373325, 4.194435], [4.373325, 4.091175, 3.794962], [-0.282148, 0.0, 5.992047], [3.103648, 2.8215, 5.992047], [0.0, 0.0, 0.0], [2.8215, 2.8215, 0.0], [0.0, 0.0, 3.994698], [2.8215, 2.8215, 3.994698], [2.8215, 0.0, 1.997349], [0.0, 2.8215, 1.997349], [2.8215, 0.0, 5.992047], [0.0, 2.8215, 5.992047]]}, "structure_after_relaxing_A": {"symbols": ["O", "O", "O", "O", "O", "O", "O", "O", "O", "O", "O", "O", "Ta", "Nb", "Nb", "Ta", "K", "K", "K", "K"], "cell": [[5.643, 0.0, 0.0], [0.0, 5.643, 0.0], [-0.000856, 0.0, 7.988469]], "positions": [[1.408901, 1.409728, 7.988535], [4.233569, 1.409986, -4.3e-05], [1.408575, 4.233014, 7.988512], [4.233243, 4.233272, -6.6e-05], [-0.000446, 3.1e-05, 1.995518], [2.821518, 2.821531, 1.998717], [1.411641, 1.411514, 3.994192], [4.230829, 1.411772, 3.9943], [1.411315, 4.231228, 3.994169], [4.230503, 4.231486, 3.994277], [5.64259, -3.1e-05, 5.992951], [2.820626, 2.821469, 5.989752], [-0.0, 0.0, -0.0], [2.8215, 2.8215, 0.0], [-0.000428, 0.0, 3.994235], [2.821072, 2.8215, 3.994235], [2.821165, -5.1e-05, 1.996714], [-9.3e-05, 2.821449, 1.997521], [2.820979, 5.1e-05, 5.991755], [-0.000763, 2.821551, 5.990948]]}}, {"material": "KTaO₃", "is_an_ordered_model_of_an_alloy": false, "strains_along_the_cell_vectors_in_the_plane_percent": [0.0, 0.0], "principal_strains_in_the_plane_percent": [0.0, 0.0], "strain_along_the_growth_percent": -0.0, "mean_bonds_A": {"Ta–O": 1.995}, "mean_B_O_B_angles_degrees": {"in the plane": 180.0, "across the plane": 180.0}, "electronic_permittivity_r2scan": 4.91, "share_of_exact_exchange": 0.204, "orbitals_of_the_edges_r2scan": {"valence": {"O 2p": 1.0}, "conduction": {"Ta 5d": 1.0}}, "gap_eV": {"r²SCAN": 2.626, "HSE06": 3.579, "dielectric-dependent hybrid": 3.922, "that hybrid with spin–orbit coupling": 3.775}, "structure_before_relaxing_A": {"symbols": ["O", "O", "O", "O", "O", "O", "O", "O", "O", "O", "O", "O", "Ta", "Ta", "Ta", "Ta", "K", "K", "K", "K"], "cell": [[5.643, 0.0, 0.0], [0.0, 5.643, 0.0], [0.0, 0.0, 7.98]], "positions": [[1.269675, 1.551825, -0.19951], [4.091175, 1.269675, 0.19951], [1.551825, 4.373325, -0.19951], [4.373325, 4.091175, 0.19951], [0.282136, 0.0, 1.995], [2.539364, 2.8215, 1.995], [1.269675, 1.551825, 4.18951], [4.091175, 1.269675, 3.79049], [1.551825, 4.373325, 4.18951], [4.373325, 4.091175, 3.79049], [-0.282136, 0.0, 5.985], [3.103636, 2.8215, 5.985], [0.0, 0.0, 0.0], [2.8215, 2.8215, 0.0], [0.0, 0.0, 3.99], [2.8215, 2.8215, 3.99], [2.8215, 0.0, 1.995], [0.0, 2.8215, 1.995], [2.8215, 0.0, 5.985], [0.0, 2.8215, 5.985]]}, "structure_after_relaxing_A": {"symbols": ["O", "O", "O", "O", "O", "O", "O", "O", "O", "O", "O", "O", "Ta", "Ta", "Ta", "Ta", "K", "K", "K", "K"], "cell": [[5.643, 0.0, 0.0], [0.0, 5.643, 0.0], [0.0, 0.0, 7.979833]], "positions": [[1.410542, 1.410984, 7.979311], [4.232042, 1.410516, 0.000522], [1.410958, 4.232484, 7.979311], [4.232458, 4.232016, 0.000522], [0.000791, -5.2e-05, 1.994958], [2.820709, 2.821448, 1.994958], [1.410542, 1.410984, 3.990439], [4.232042, 1.410516, 3.989395], [1.410958, 4.232484, 3.990439], [4.232458, 4.232016, 3.989395], [5.642209, 5.2e-05, 5.984875], [2.822291, 2.821552, 5.984875], [0.0, -0.0, 0.0], [2.8215, 2.8215, 0.0], [0.0, -0.0, 3.989917], [2.8215, 2.8215, 3.989917], [2.821659, -0.000217, 1.994958], [-0.000159, 2.821283, 1.994958], [2.821341, 0.000217, 5.984875], [0.000159, 2.821717, 5.984875]]}}], "superlattice": {"thicknesses_A": {"KTa₀.₅Nb₀.₅O₃": 22.0, "KTaO₃": 25.9}, "atoms_held": [1, 3, 6, 8, 11, 14, 17, 20, 23, 26, 29, 31, 34, 36, 39, 42, 45, 48, 51, 53, 56, 59, 63, 66, 70, 73, 76, 79, 82, 85, 89, 92, 95, 98, 102, 105, 108, 111, 115, 118], "structure_before_relaxing_A": {"symbols": ["O", "O", "O", "O", "O", "O", "O", "O", "O", "O", "O", "O", "O", "O", "O", "O", "O", "O", "O", "O", "O", "O", "O", "O", "O", "O", "O", "O", "O", "O", "O", "O", "O", "Ta", "Ta", "Ta", "Nb", "Nb", "Nb", "Nb", "Nb", "Ta", "Ta", "Ta", "K", "K", "K", "K", "K", "K", "K", "K", "K", "K", "K", "O", "O", "O", "O", "O", "O", "O", "O", "O", "O", "O", "O", "O", "O", "O", "O", "O", "O", "O", "O", "O", "O", "O", "O", "O", "O", "O", "O", "O", "O", "O", "O", "O", "O", "O", "O", "O", "O", "O", "Ta", "Ta", "Ta", "Ta", "Ta", "Ta", "Ta", "Ta", "Ta", "Ta", "Ta", "Ta", "Ta", "K", "K", "K", "K", "K", "K", "K", "K", "K", "K", "K", "K", "K"], "cell": [[5.643, 0.0, 0.0], [0.0, 5.643, 0.0], [-0.002354, 0.0, 47.902747]], "positions": [[1.409757, 1.409728, 6.6e-05], [1.408901, 1.409728, 7.988535], [1.408045, 1.409728, 15.977004], [4.232713, 1.409986, 7.988426], [4.231857, 1.409986, 15.976895], [1.409431, 4.233014, 4.3e-05], [1.408575, 4.233014, 7.988512], [1.407719, 4.233014, 15.976981], [4.232387, 4.233272, 7.988403], [4.231531, 4.233272, 15.976872], [5.642554, 3.1e-05, 1.995518], [5.641698, 3.1e-05, 9.983987], [5.640842, 3.1e-05, 17.972456], [2.821518, 2.821531, 1.998717], [2.820662, 2.821531, 9.987186], [2.819806, 2.821531, 17.975655], [1.411641, 1.411514, 3.994192], [1.410785, 1.411514, 11.982661], [1.409929, 1.411514, 19.97113], [4.230829, 1.411772, 3.9943], [4.229973, 1.411772, 11.982769], [4.229117, 1.411772, 19.971238], [1.411315, 4.231228, 3.994169], [1.410459, 4.231228, 11.982638], [1.409603, 4.231228, 19.971107], [4.230503, 4.231486, 3.994277], [4.229647, 4.231486, 11.982746], [4.228791, 4.231486, 19.971215], [5.64259, 5.642969, 5.992951], [5.641734, 5.642969, 13.98142], [2.820626, 2.821469, 5.989752], [2.81977, 2.821469, 13.978221], [2.818914, 2.821469, 21.96669], [-0.0, -0.0, -0.0], [5.642144, -0.0, 7.988469], [5.641288, -0.0, 15.976938], [2.820644, 2.8215, 7.988469], [2.819788, 2.8215, 15.976938], [5.642572, -0.0, 3.994235], [5.641716, -0.0, 11.982704], [5.64086, -0.0, 19.971173], [2.821072, 2.8215, 3.994235], [2.820216, 2.8215, 11.982704], [2.81936, 2.8215, 19.971173], [2.821165, 5.642949, 1.996714], [2.820309, 5.642949, 9.985183], [2.819453, 5.642949, 17.973652], [-9.3e-05, 2.821449, 1.997521], [5.642051, 2.821449, 9.98599], [5.641195, 2.821449, 17.974459], [2.820979, 5.1e-05, 5.991755], [2.820123, 5.1e-05, 13.980224], [5.642237, 2.821551, 5.990948], [5.641381, 2.821551, 13.979417], [5.640525, 2.821551, 21.967886], [1.408188, 1.410984, 23.962726], [1.408188, 1.410984, 31.942559], [1.408188, 1.410984, 39.922392], [4.229688, 1.410516, 23.96377], [4.229688, 1.410516, 31.943603], [4.229688, 1.410516, 39.923436], [4.232042, 1.410516, 0.000522], [1.408604, 4.232484, 23.962726], [1.408604, 4.232484, 31.942559], [1.408604, 4.232484, 39.922392], [4.230104, 4.232016, 23.96377], [4.230104, 4.232016, 31.943603], [4.230104, 4.232016, 39.923436], [4.232458, 4.232016, 0.000522], [5.641437, 5.642948, 25.958206], [-0.001563, 5.642948, 33.938039], [-0.001563, 5.642948, 41.917872], [2.818355, 2.821448, 25.958206], [2.818355, 2.821448, 33.938039], [2.818355, 2.821448, 41.917872], [1.408188, 1.410984, 27.953687], [1.408188, 1.410984, 35.93352], [1.408188, 1.410984, 43.913353], [4.229688, 1.410516, 27.952643], [4.229688, 1.410516, 35.932476], [4.229688, 1.410516, 43.912309], [1.408604, 4.232484, 27.953687], [1.408604, 4.232484, 35.93352], [1.408604, 4.232484, 43.913353], [4.230104, 4.232016, 27.952643], [4.230104, 4.232016, 35.932476], [4.230104, 4.232016, 43.912309], [5.639855, 5.2e-05, 21.96829], [5.639855, 5.2e-05, 29.948123], [5.639855, 5.2e-05, 37.927956], [5.639855, 5.2e-05, 45.907789], [2.819937, 2.821552, 29.948123], [2.819937, 2.821552, 37.927956], [2.819937, 2.821552, 45.907789], [5.640646, -0.0, 23.963248], [5.640646, -0.0, 31.943081], [5.640646, -0.0, 39.922914], [2.819146, 2.8215, 23.963248], [2.819146, 2.8215, 31.943081], [2.819146, 2.8215, 39.922914], [2.8215, 2.8215, -0.0], [5.640646, -0.0, 27.953165], [5.640646, -0.0, 35.932998], [5.640646, -0.0, 43.912831], [2.819146, 2.8215, 27.953165], [2.819146, 2.8215, 35.932998], [2.819146, 2.8215, 43.912831], [2.819305, 5.642783, 25.958206], [2.819305, 5.642783, 33.938039], [2.819305, 5.642783, 41.917872], [5.640487, 2.821283, 25.958206], [5.640487, 2.821283, 33.938039], [5.640487, 2.821283, 41.917872], [2.818987, 0.000217, 21.96829], [2.818987, 0.000217, 29.948123], [2.818987, 0.000217, 37.927956], [2.818987, 0.000217, 45.907789], [5.640805, 2.821717, 29.948123], [5.640805, 2.821717, 37.927956], [-0.002195, 2.821717, 45.907789]]}, "structure_after_relaxing_A": {"symbols": ["O", "O", "O", "O", "O", "O", "O", "O", "O", "O", "O", "O", "O", "O", "O", "O", "O", "O", "O", "O", "O", "O", "O", "O", "O", "O", "O", "O", "O", "O", "O", "O", "O", "Ta", "Ta", "Ta", "Nb", "Nb", "Nb", "Nb", "Nb", "Ta", "Ta", "Ta", "K", "K", "K", "K", "K", "K", "K", "K", "K", "K", "K", "O", "O", "O", "O", "O", "O", "O", "O", "O", "O", "O", "O", "O", "O", "O", "O", "O", "O", "O", "O", "O", "O", "O", "O", "O", "O", "O", "O", "O", "O", "O", "O", "O", "O", "O", "O", "O", "O", "O", "Ta", "Ta", "Ta", "Ta", "Ta", "Ta", "Ta", "Ta", "Ta", "Ta", "Ta", "Ta", "Ta", "K", "K", "K", "K", "K", "K", "K", "K", "K", "K", "K", "K", "K"], "cell": [[5.643, 0.0, 0.0], [0.0, 5.643, 0.0], [-0.002354, 0.0, 47.902747]], "positions": [[1.410458, 1.410704, 0.000937], [1.408901, 1.409728, 7.988535], [1.408479, 1.409626, 15.976864], [4.232713, 1.409986, 7.988426], [4.231741, 1.409892, 15.976648], [1.410132, 4.232038, 0.000914], [1.408575, 4.233014, 7.988512], [1.408153, 4.233116, 15.976841], [4.232387, 4.233272, 7.988403], [4.231415, 4.233366, 15.976625], [5.642362, 3.1e-05, 1.995031], [5.641698, 3.1e-05, 9.983987], [5.641309, 3.1e-05, 17.971992], [2.820759, 2.821531, 1.996893], [2.820662, 2.821531, 9.987186], [2.819795, 2.821531, 17.976561], [1.410988, 1.411621, 3.994753], [1.410785, 1.411514, 11.982661], [1.41015, 1.41165, 19.970602], [4.230749, 1.41194, 3.994871], [4.229973, 1.411772, 11.982769], [4.229838, 1.411976, 19.970479], [1.410662, 4.231121, 3.99473], [1.410459, 4.231228, 11.982638], [1.409824, 4.231092, 19.970579], [4.230423, 4.231318, 3.994848], [4.229647, 4.231486, 11.982746], [4.229512, 4.231282, 19.970456], [5.642154, 5.642969, 5.993053], [5.641734, 5.642969, 13.98142], [2.82064, 2.821469, 5.988693], [2.81977, 2.821469, 13.978221], [2.820061, 2.821469, 21.967832], [0.00036, 0.0, 0.000318], [5.642144, 0.0, 7.988469], [5.641449, 0.0, 15.976739], [2.820644, 2.8215, 7.988469], [2.819934, 2.8215, 15.977225], [5.642177, 0.0, 3.994274], [5.641716, 0.0, 11.982704], [5.641252, 0.0, 19.970627], [2.820673, 2.8215, 3.992775], [2.820216, 2.8215, 11.982704], [2.819864, 2.8215, 19.972014], [2.821003, 5.642949, 2.000244], [2.820309, 5.642949, 9.985183], [2.819862, 5.642949, 17.973597], [-0.000614, 2.821449, 2.000365], [5.642051, 2.821449, 9.98599], [5.641376, 2.821449, 17.973604], [2.820661, 5.1e-05, 5.991712], [2.820123, 5.1e-05, 13.980224], [5.642166, 2.821551, 5.991518], [5.641381, 2.821551, 13.979417], [5.641425, 2.821551, 21.964655], [1.408814, 1.410967, 23.962619], [1.408188, 1.410984, 31.942559], [1.408088, 1.410986, 39.922657], [4.23024, 1.41053, 23.9629], [4.229688, 1.410516, 31.943603], [4.229582, 1.41052, 39.923365], [4.231431, 1.410423, 0.001118], [1.40923, 4.232501, 23.962619], [1.408604, 4.232484, 31.942559], [1.408504, 4.232482, 39.922657], [4.230656, 4.232002, 23.9629], [4.230104, 4.232016, 31.943603], [4.229998, 4.232012, 39.923365], [4.231847, 4.232109, 0.001118], [5.641334, 5.642948, 25.959129], [-0.001563, 5.642948, 33.938039], [-0.002206, 5.642948, 41.917937], [2.819228, 2.821448, 25.957819], [2.818355, 2.821448, 33.938039], [2.818581, 2.821448, 41.918169], [1.40851, 1.411017, 27.953438], [1.408188, 1.410984, 35.93352], [1.407921, 1.411028, 43.913484], [4.229944, 1.410554, 27.952864], [4.229688, 1.410516, 35.932476], [4.22932, 1.410593, 43.912977], [1.408926, 4.232451, 27.953438], [1.408604, 4.232484, 35.93352], [1.408337, 4.23244, 43.913484], [4.23036, 4.231978, 27.952864], [4.230104, 4.232016, 35.932476], [4.229736, 4.231939, 43.912977], [5.641375, 5.2e-05, 21.969642], [5.640327, 5.2e-05, 29.948366], [5.639855, 5.2e-05, 37.927956], [5.639933, 5.2e-05, 45.907565], [2.819694, 2.821552, 29.948079], [2.819937, 2.821552, 37.927956], [2.818909, 2.821552, 45.908892], [5.641281, 0.0, 23.964157], [5.640646, 0.0, 31.943081], [5.640526, 0.0, 39.922943], [2.819704, 2.8215, 23.9628], [2.819146, 2.8215, 31.943081], [2.819057, 2.8215, 39.923034], [2.821992, 2.8215, 0.00104], [5.640928, 0.0, 27.95357], [5.640646, 0.0, 35.932998], [5.640319, 0.0, 43.912998], [2.819433, 2.8215, 27.953025], [2.819146, 2.8215, 35.932998], [2.818807, 2.8215, 43.913252], [2.819637, 5.642783, 25.957861], [2.819305, 5.642783, 33.938039], [2.818985, 5.642783, 41.918131], [5.641015, 2.821283, 25.957857], [5.640487, 2.821283, 33.938039], [5.640401, 2.821283, 41.918131], [2.819922, 0.000217, 21.964671], [2.819249, 0.000217, 29.948088], [2.818987, 0.000217, 37.927956], [2.818803, 0.000217, 45.908546], [5.640795, 2.821717, 29.948089], [5.640805, 2.821717, 37.927956], [-0.002704, 2.821717, 45.908627]]}}, "run_times": ["r²SCAN relaxation of a strained layer in the DFT code, 4 runs (20 atoms): 20 to 51 s each on 16 vCPUs (AMD EPYC, Intel Xeon).", "r²SCAN bands and permittivity of a strained layer in the DFT code, 2 runs (20 atoms): 50 to 81 s each on 16 vCPUs (AMD EPYC, Intel Xeon).", "r²SCAN, HSE06, dielectric-dependent hybrid and spin–orbit levels of a strained layer in the DFT code, 2 runs (20 atoms): 105 to 159 s each on 16 vCPUs (AMD EPYC).", "r²SCAN relaxation of the superlattice (120 atoms): 312 s on 16 vCPUs (AMD EPYC)."]}